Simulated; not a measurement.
{"formula": "Sr2Mn(OH)6", "space_group": "P2_1/c", "property": "band gap and magnetic moments under pressure", "method": {"name": "r²SCAN+U (U = 1.7 eV on Mn), from cells of slightly less and more volume with the shape and atoms relaxed, at 0 K", "program": "dft", "known_error": "In our tests of r²SCAN on nine mostly stiff crystals without moments, the gap's dE/d ln V was on average 1.0 eV from the measured one and its dE/dP 7 meV per GPa, though a soft crystal's error per GPa can be many times that, and those tests say nothing of a magnet's slopes."}, "notes": ["The remaining notes are on the crystal's structure and ground state.", "In our tests on oxides of divalent Mn or Ni, the gap in r²SCAN with a U was mostly too narrow, by up to 1.8 eV.", "r²SCAN+U can choose the wrong magnetic order, or give one to a crystal that really has none."], "structure": {"cell": {"a": 5.802, "b": 6.238, "c": 9.996, "beta": 125}, "sites": [["Sr", "4e", 0.2799, 0.0744, 0.747], ["Mn", "2a", 0, 0, 0], ["O", "4e", 0.1428, 0.0354, 0.2546], ["O", "4e", 0.229, 0.711, 0.0532], ["O", "4e", 0.3812, 0.2081, 0.0577], ["H", "4e", 0.2947, 0.5673, 0.8146], ["H", "4e", 0.309, 0.6996, 0.9914], ["H", "4e", 0.287, 0.1856, 0.4713]], "relaxed_in": "r²SCAN+U (U = 1.7 eV on Mn)", "starting_structure": "a measured one from the Crystallography Open Database"}, "values": {"gap_slope_with_pressure_meV_per_GPa": 51.7, "gap_slope_with_log_volume_eV": -2.79, "least_direct_gap_slope_with_log_volume_eV": -2.89, "log_moment_slope_with_log_volume": 0.01, "hydrostatic_bulk_modulus_GPa": 54.0}, "ground_state": {"method": "r²SCAN+U", "program": "dft", "energy_above_hull_meV_per_atom": 0, "band_gap_eV": 2.87, "magnetic_order": "antiferromagnetic"}, "notes_on_the_results": {"notes": ["With 2% less and more volume (steps of 0.02 in ln V), and the shape and atoms relaxed, in the same magnetic order, the pressure changes by +1.16 and −1.00 GPa, which is a bulk modulus of 54.0 GPa. Each 1% of volume changes a by 0.42%, b by 0.22% and c by 0.33%, and the angles too.", "The r²SCAN+U gap changes by +56 meV when squeezed and by −55 meV when stretched, so dE/d ln V is −2.79 eV and dE/dP is 51.7 meV per GPa.", "The least direct gap changes by +58 meV when squeezed and by −57 meV when stretched, so its dE/d ln V is −2.89 eV and its dE/dP is 53.5 meV per GPa.", "The integral of the spin density's size, which is 0.33 μB per atom, changes by −0.03% when squeezed and by +0.02% when stretched, so d ln m/d ln V is 0.01."]}, "run_times": {"this_property": ["r²SCAN+U relaxation in a fixed cell, 9 runs (30 atoms, 140 k-points, spin-polarised): from 42 s (2 steps) to 78 s (5 steps) on 16 vCPUs (AMD EPYC), summing to 9.3 min.", "r²SCAN+U single point with band energies, 3 runs (30 atoms, 140 k-points, bands at 82 k-points, spin-polarised): 33 to 36 s each on 16 vCPUs (AMD EPYC), summing to 1.7 min.", "Together these used 2.9 vCPU-hours."]}}